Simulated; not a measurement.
{"formula": "C4H7I2NS2", "space_group": "Cc", "property": "electric field gradients and quadrupole couplings", "method": {"name": "r²SCAN+rVV10", "program": "dft", "known_error": "In our tests on 74 crystals, 83 quadrupole couplings of various elements lay typically 10% from the measured ones, and within 25% four times in five, though small ones can be far off."}, "notes": ["The gradients are for atoms at rest. Vzz is the tensor's principal value of largest size. A coupling is the size of eQVzz/h, for the isotope's tabulated quadrupole moment Q (Stone, IAEA, INDC(NDS)-0833, 2021). A site's number counts its element's sites in the structure's order.", "Spin–orbit coupling is left out, which can move the gradients at and beside I. In our tests it moved some heavy elements' by next to nothing, and Bi's in Bi₂Se₃ by over half.", "Our tests had no ²H, and no ¹⁴N in a molecule. Where water or a CH₃, NH₃ or NH₄ group turns, a measured coupling is an average, and can be far smaller.", "The remaining notes are on the crystal's structure and ground state.", "In a crystal of molecules, the gap in r²SCAN+rVV10 was typically 35 to 45% narrower than by G₀W₀ in our tests.", "With spin–orbit coupling a gap in r²SCAN+rVV10 is usually too narrow, so it needn't be nearer the real one than the gap without."], "caution": "Some of these results are doubtful; see the notes after them.", "structure": {"cell": {"a": 16.003, "b": 5.895, "c": 12.451, "beta": 126.79}, "sites": [["C", "4a", 0, 0.0565, 0], ["C", "4a", 0.0287, 0.2048, 0.1171], ["C", "4a", 0.3782, 0.1443, 0.3886], ["C", "4a", 0.4079, 0.3873, 0.2541], ["H", "4a", 0.0401, 0.1088, 0.1994], ["H", "4a", 0.0685, 0.0201, 0.0035], ["H", "4a", 0.0981, 0.3062, 0.1548], ["H", "4a", 0.3355, 0.3152, 0.1683], ["H", "4a", 0.4028, 0.4278, 0.7479], ["H", "4a", 0.4733, 0.3293, 0.2549], ["H", "4a", 0.4641, 0.3954, 0.9963], ["N", "4a", 0.425, 0.3168, 0.3773], ["S", "4a", 0.2889, 0.0206, 0.7553], ["S", "4a", 0.4194, 0.0998, 0.5514], ["I", "4a", 0.1278, 0.4246, 0.4534], ["I", "4a", 0.2154, 0.2859, 0.8527]], "relaxed_in": "r²SCAN+rVV10", "starting_structure": "a measured one from the Crystallography Open Database"}, "values": {"sites": {"C1": {"Vzz_1e21_V_per_m2": 3.34, "asymmetry": 0.33}, "C2": {"Vzz_1e21_V_per_m2": 3.15, "asymmetry": 0.44}, "C3": {"Vzz_1e21_V_per_m2": 2.19, "asymmetry": 0.3}, "C4": {"Vzz_1e21_V_per_m2": 3.68, "asymmetry": 0.14}, "H1": {"Vzz_1e21_V_per_m2": 2.81, "asymmetry": 0.02, "isotope": "2H", "quadrupole_coupling_size_MHz": 0.194, "highest_NQR_line_MHz": 0.147}, "H2": {"Vzz_1e21_V_per_m2": 2.63, "asymmetry": 0.06, "isotope": "2H", "quadrupole_coupling_size_MHz": 0.182, "highest_NQR_line_MHz": 0.139}, "H3": {"Vzz_1e21_V_per_m2": 2.69, "asymmetry": 0.04, "isotope": "2H", "quadrupole_coupling_size_MHz": 0.186, "highest_NQR_line_MHz": 0.141}, "H4": {"Vzz_1e21_V_per_m2": 2.73, "asymmetry": 0.09, "isotope": "2H", "quadrupole_coupling_size_MHz": 0.189, "highest_NQR_line_MHz": 0.146}, "H5": {"Vzz_1e21_V_per_m2": 2.68, "asymmetry": 0.09, "isotope": "2H", "quadrupole_coupling_size_MHz": 0.185, "highest_NQR_line_MHz": 0.143}, "H6": {"Vzz_1e21_V_per_m2": 2.68, "asymmetry": 0.07, "isotope": "2H", "quadrupole_coupling_size_MHz": 0.185, "highest_NQR_line_MHz": 0.142}, "H7": {"Vzz_1e21_V_per_m2": 2.6, "asymmetry": 0.06, "isotope": "2H", "quadrupole_coupling_size_MHz": 0.179, "highest_NQR_line_MHz": 0.137}, "N": {"Vzz_1e21_V_per_m2": -7.19, "asymmetry": 0.12, "isotope": "14N", "quadrupole_coupling_size_MHz": 3.55, "highest_NQR_line_MHz": 2.77}, "S1": {"Vzz_1e21_V_per_m2": 16.7, "asymmetry": 0.81, "isotope": "33S", "quadrupole_coupling_size_MHz": 28.0, "highest_NQR_line_MHz": 15.4}, "S2": {"Vzz_1e21_V_per_m2": -21.7, "asymmetry": 0.91, "isotope": "33S", "quadrupole_coupling_size_MHz": 36.5, "highest_NQR_line_MHz": 20.6}, "I1": {"Vzz_1e21_V_per_m2": 69.3, "asymmetry": 0.04, "Vzz_axis": "towards a neighbouring I", "isotope": "127I", "quadrupole_coupling_size_MHz": 1152, "highest_NQR_line_MHz": 346}, "I2": {"Vzz_1e21_V_per_m2": 142, "asymmetry": 0.04, "Vzz_axis": "along its bonds to I and S", "isotope": "127I", "quadrupole_coupling_size_MHz": 2369, "highest_NQR_line_MHz": 710}}}, "ground_state": {"method": "r²SCAN+rVV10", "program": "dft", "energy_above_hull_meV_per_atom": 154, "magnetic_order": "none"}, "notes_on_the_results": {"notes": ["By Löwdin's projections, I1's p orbital along the axis of Vzz holds 1.46 electrons, and the two across it 1.96 each on average; I2's p orbital along the axis of Vzz holds 1.04 electrons, and the two across it 1.96 each on average. These counts move charge from anions to cations, so they compare only between sites with like neighbours, and to about 0.03 electron. In our tests such counts followed large changes of a gradient, but not always those of about 10%.", "Where the asymmetry is near 1, Vzz's sign and axis say little.", "The remaining notes are on the crystal's structure and ground state.", "Its volume ends 6% smaller than in the measured structure from which it began. The calculation leaves out thermal and zero-point expansion."]}, "run_times": {"this_property": ["r²SCAN+rVV10 single point with electric field gradients (32 atoms, 108 k-points): 26 s on 16 vCPUs (AMD EPYC).", "r²SCAN+rVV10 single point (32 atoms, 108 k-points): 37 s on 16 vCPUs (AMD EPYC).", "Together these used 17 vCPU-minutes."]}}